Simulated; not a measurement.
{"formula": "Cu2InSe2S", "space_group": "Cc", "property": "plasma frequency and Fermi velocity", "method": {"name": "r²SCAN", "program": "The DFT code and BoltzTraP2 26.3.1", "known_error": "In our tests on 28 metals, its plasma frequencies missed the measured ones by 13% in the median and were mostly too high, most of all in the magnets Fe and FeSn, at 1.7 and 2.6 times the measured."}, "notes": ["BoltzTraP2 interpolated the bands from 251 irreducible k-points. The sums over the Fermi surface are at 300 K, without spin–orbit coupling. The plasma frequency is Drude's, unscreened. All electrons are taken to have one mean free path λ, which isn't calculated. Correlations that make electrons heavier are left out."], "structure": {"cell": {"a": 6.886, "b": 11.867, "c": 6.831, "beta": 109.64}, "sites": [["Cu", "4a", 0, 0.0819, 0], ["Cu", "4a", 0.0135, 0.2556, 0.5011], ["In", "4a", 0.0065, 0.4126, 0.0005], ["Se", "4a", 0.1073, 0.0844, 0.3693], ["Se", "4a", 0.1445, 0.2355, 0.8701], ["S", "4a", 0.1465, 0.41, 0.392]], "relaxed_in": "r²SCAN", "starting_structure": "a calculated one from the Open Quantum Materials Database"}, "values": {"plasma_frequency_eV": 2.6, "rms_fermi_velocity_1e5_m_per_s": 3.44, "resistivity_times_mean_free_path_1e-16_ohm_m2": 26.9, "lowest_plasma_frequency_eV": 2.2, "highest_plasma_frequency_eV": 3.05, "resistivity_times_mean_free_path_along_best_axis_1e-16_ohm_m2": 19.9, "resistivity_times_mean_free_path_along_worst_axis_1e-16_ohm_m2": 36.7}, "ground_state": {"method": "r²SCAN", "program": "dft", "energy_above_hull_meV_per_atom": 4, "magnetic_order": "none"}, "notes_on_the_results": {"notes": ["The plasma frequency is 3.05 eV at 9° from c, 2.47 at 9° from the normal to the bc plane and 2.20 along b, with a root mean square of 2.60. On their own k-mesh, these sums have 0.48 states per eV and atom at the Fermi level.", "The resistivity times λ is 19.9 × 10⁻¹⁶ Ω m² at 9° from c, 29.5 at 9° from the normal to the bc plane and 36.7 along b, with a harmonic mean of 26.9."]}, "run_times": {"this_property": ["r²SCAN single point with band energies, 3 runs (12 atoms, 192 k-points): from 23 s (bands at 94 k-points) to 68 s (bands at 320 k-points) on 16 vCPUs (AMD EPYC), summing to 2.2 min.", "BoltzTraP2, band interpolation and Boltzmann transport, 2 runs (12 atoms, 5 bands): 3 s (94 irreducible k-points) and 3 s (251 irreducible k-points) on 4 vCPUs (AMD EPYC).", "Together these used 36 vCPU-minutes."]}}